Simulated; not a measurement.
{"formula": "C5H10N2O6", "space_group": "P2_1", "property": "refractive index and optical absorption", "method": {"name": "r²SCAN+rVV10 by independent particles, moved to HSE06's gap, without excitons, local fields, phonons or spin–orbit coupling", "program": "dft", "known_error": "In our tests on three crystals of molecules or rare-gas atoms the refractive index was 6 to 9% too high, partly because their relaxed cells are denser than the measured ones."}, "notes": ["Local fields, which are strong in a molecule or a molecular ion, would lower the index most along its bonds, and can halve the birefringence, though they hardly changed a carbonate's.", "The onsets rest on HSE06's gap, which is too narrow in such crystals, and leave out excitons, which lower a real edge and so take back much of that error, or reverse it. In our two tests, that gap lay 0.3 and 0.4 eV above the measured edge of absorption.", "Coordinates of k are in the reciprocal axes of the conventional cell.", "The remaining notes are on the crystal's structure and ground state.", "In a crystal of molecules, the gap in r²SCAN+rVV10 was typically 35 to 45% narrower than by G₀W₀ in our tests."], "values": {"refractive_index_at_long_wavelengths": 1.58, "electronic_permittivity": 2.48, "refractive_index_at_589_nm": 1.59, "refractive_index_at_589_nm_by_polarisation": {"at 18° from a": 1.5, "along b": 1.59, "at 22° from c": 1.68}, "birefringence_at_long_wavelengths": 0.17, "birefringence_at_589_nm": 0.178, "abbe_number": 60, "onset_of_direct_absorption_at_1_per_μm_eV": 6.64, "onset_above_band_gap_eV": 0.06, "onset_of_direct_absorption_at_10_per_μm_eV": 7.26, "direct_absorption_at_589_nm_per_μm": 0, "efficiency_of_an_ideal_solar_cell_0.5_μm_thick_by_direct_absorption_percent": 0.0}, "structure": {"cell": {"a": 6.609, "b": 6.799, "c": 8.763, "beta": 93.74}, "sites": [["C", "2a", 0.0804, 0, 0.0189], ["C", "2a", 0.2662, 0.5041, 0.4568], ["C", "2a", 0.3004, 0.0525, 0.0224], ["C", "2a", 0.3207, 0.9537, 0.7432], ["C", "2a", 0.3812, 0.1003, 0.869], ["H", "2a", 0.1182, 0.4033, 0.8487], ["H", "2a", 0.1306, 0.3312, 0.2896], ["H", "2a", 0.135, 0.6706, 0.2839], ["H", "2a", 0.2357, 0.2093, 0.4526], ["H", "2a", 0.2454, 0.7993, 0.4401], ["H", "2a", 0.3547, 0.3282, 0.7213], ["H", "2a", 0.3288, 0.1776, 0.0989], ["H", "2a", 0.3389, 0.675, 0.699], ["H", "2a", 0.3867, 0.9315, 0.0765], ["H", "2a", 0.4522, 0.5892, 0.1167], ["O", "2a", 0.0334, 0.4895, 0.0967], ["O", "2a", 0.0227, 0.9614, 0.1572], ["O", "2a", 0.27, 0.0033, 0.6122], ["O", "2a", 0.3253, 0.2939, 0.8275], ["O", "2a", 0.3546, 0.5064, 0.5893], ["O", "2a", 0.3433, 0.7715, 0.7898], ["N", "2a", 0.2184, 0.3325, 0.3882], ["N", "2a", 0.2276, 0.6722, 0.3801]], "relaxed_in": "r²SCAN+rVV10", "starting_structure": "a measured one from the Crystallography Open Database"}, "ground_state": {"method": "r²SCAN+rVV10", "program": "dft", "energy_above_hull_meV_per_atom": 115, "magnetic_order": "none"}, "notes_on_the_results": {"notes": ["Every transition is moved up by 1.20 eV, which makes the least direct gap 6.58 eV, as in HSE06. That is also its band gap.", "The transition across r²SCAN+rVV10's least direct gap, at the zone-boundary point k = (0, 0, 0.5), is forbidden or nearly so: its Kane energy 2|p|²/m is under 0.01 eV. The first transition at that point whose mean Kane energy is 1 eV or more lies 1.15 eV higher.", "Some polarisation reaches 1 per μm at 6.62 eV, and at 6.86 eV all of them do, a spread of 0.23 eV. The first polarisation lies along b and the last along a, 90° apart.", "Up to 14 eV, the mean ε₂, smoothed by 0.1 eV, has peaks of 4.4 at 8.5 eV and 1.5 at 9.9 eV.", "The remaining notes are on the crystal's structure and ground state.", "Its volume ends 5% smaller than in the measured structure from which it began. The calculation leaves out thermal and zero-point expansion."]}, "run_times": {"this_property": ["HSE06 single point with band energies (46 atoms, 18 k-points, bands at 6 k-points): 23 s on 16 vCPUs (AMD EPYC).", "r²SCAN+rVV10 single point with independent-particle optics (46 atoms, 48 k-points, 24-point k-mesh for the optics, 178 bands, k·p interpolation between the k-points): 28 s on 16 vCPUs (AMD EPYC).", "r²SCAN+rVV10 single point with independent-particle optics (46 atoms, 48 k-points, 1 k-point for the optics, 71 empty bands): 25 s on 16 vCPUs (AMD EPYC).", "Together these used 20 vCPU-minutes."]}}